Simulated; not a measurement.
{"formula": "Ni6Si2B", "space_group": "P-62m", "property": "surface energy and work function", "of": {"face": "(1 1 -2 0)", "terminations": ["Ni, with 2 Ni at 0.31 Å beneath it as cut", "2 Ni, with Si2B at 0.74 Å beneath it as cut"]}, "method": {"name": "r²SCAN on a slab", "program": "dft", "known_error": "In our r²SCAN tests, work functions were 0.2 eV too low on average and up to 0.7 (37 faces of 16 crystals), and five elements' mean surface energies within 21% of measurement; compounds' are untested."}, "notes": ["The slab has no spin, so any moment that Ni would take up at the face is left out.", "The surface stress is rough: in our test on one face of a metal, it went from 0.8 to 1.9 N/m with the mesh and the thickness.", "The cut breaks 33.7 Ni–Ni (2.50 to 2.63 Å), 27.0 Ni–Si (2.34 to 2.35 Å) and 3.4 Ni–B (2.36 Å) bonds per nm², for the two new faces together.", "The slab's two sides differ, so its energy and stress are their means, and any pair of numbers is in the order of the terminations.", "The slab is bare and stoichiometric. A learned potential (PET-OMat) chose its cut and starting positions, from which r²SCAN relaxed it, with its middle held. A reconstruction may have been missed, and no other thickness was tried."], "values": {"mean_surface_energy_J_per_m2": 2.38, "work_function_eV": [4.86, 4.8], "mean_tensile_surface_stress_averaged_over_directions_N_per_m": 2.6, "outer_atoms_move_out_from_slab_middle_A": [{"Ni": -0.11}, {"Ni": -0.09}]}, "structure": {"cell": {"a": 6.071, "c": 2.819}, "sites": [["Ni", "3f", 0.245, 0, 0], ["Ni", "3g", 0.6106, 0, 0.5], ["Si", "2c", "1/3", "2/3", 0], ["B", "1b", 0, 0, 0.5]], "relaxed_in": "r²SCAN", "starting_structure": "a measured one from the Crystallography Open Database", "slab": {"atoms": 36, "thickness_A": 12.1, "surface_cell": {"a": 2.82, "b": 10.52, "gamma": 90.0}}}, "ground_state": {"method": "r²SCAN", "program": "dft", "energy_above_hull_meV_per_atom": 0, "magnetic_order": "none"}, "run_times": {"this_property": ["The learned potential PET-OMat, first guess at the structure, which DFT may not use (9 atoms): 16 s on 4 vCPUs (AMD EPYC).", "The learned potential PET-OMat, screening and relaxations of candidate slabs, 3 runs (at most 112 atoms): from 53 s (1 face) to 3.8 min (9 faces) on 16 vCPUs (AMD EPYC), summing to 6.2 min.", "r²SCAN relaxation in a fixed cell, 3 runs (cell with vacuum): from 53 s (27 atoms, 78 k-points, 5 steps) to 77 s (45 atoms, 36 k-points, 5 steps) on 16 vCPUs (AMD EPYC), summing to 3.2 min.", "r²SCAN single point, 3 runs (cell with vacuum): from 54 s (27 atoms, 180 k-points) to 89 s (45 atoms, 81 k-points) on 16 vCPUs (AMD EPYC), summing to 3.3 min.", "r²SCAN single point, 3 runs (9 atoms): from 95 s (2,340 k-points) to 1.9 min (2,592 k-points) on 4 vCPUs (AMD EPYC), summing to 5.2 min.", "Together these used 3.8 vCPU-hours.", "These runs were for 3 cuts of its faces together."]}}